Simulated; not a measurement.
{"formula": "AlAs", "space_group": "F-43m", "property": "the optical frequencies, with the atoms that move in each", "method": {"name": "lattice dynamics at Γ, starting from the crystal as relaxed in PBE0", "program": "our DFT code", "run_in": "PBE0", "as_run": ["Our DFT code calculated the vibrations at Γ by perturbation theory in PBE0, for the relaxed crystal."], "in_general": "The harmonic frequencies at the zone centre of the primitive cell are calculated in the ground state's own method and magnetic order, for a metal or an insulator. They leave out the longitudinal shift, anharmonicity and the rest of the zone, so they can't show that a crystal is stable. Against 15 or more crystals' measurements, r²SCAN's and HSE06's highest frequency was typically 2 or 3% off, more if soft. Our DFT code gives the force constants, or VASP the forces on displaced atoms, from which our own scripts take them. The scripts impose the crystal's symmetry and the acoustic sum rule, and find the modes."}, "notes": ["Our DFT code calculated the vibrations at Γ by perturbation theory in PBE0, for the relaxed crystal."], "structure": {"cell": {"a": 5.681}, "sites": [["Al", "4a", 0, 0, 0], ["As", "4c", 0.25, 0.25, 0.25]], "relaxed_in": "PBE0", "starting_structure": "a measured one from the Crystallography Open Database"}, "values": {"lowest_optical_vibration_at_Γ_in_cm⁻¹": 362, "highest_vibration_at_Γ_without_the_longitudinal_shift_in_cm⁻¹": 362}, "notes_on_the_results": {"notes": ["Optical vibrations at Γ in cm⁻¹: 362 (×3). Its kinetic energy is 74% Al and 26% As. In a polar crystal these are the transverse frequencies.", "Each element's frequency in cm⁻¹, if one of its atoms moved in every primitive cell, all in step, with the other atoms held, as a root mean square over sites and directions: Al 311 and As 187. The root mean square of all the frequencies at Γ, with the three acoustic ones as zero, is 256 cm⁻¹."]}, "run_times": {"this_calculation": ["Our DFT code, PBE0 DFPT Γ-point phonons with their ground state (2 atoms, 7×7×7 k-mesh): 25 s on 16 vCPUs (Intel Xeon)."]}}